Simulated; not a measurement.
{"title": "Electromigration barriers: the Al vacancy on CuAl(11-1)", "crystal": {"formula": "CuAl", "structure": "space group C2/m", "space group": "C2/m (12)", "r²SCAN conventional cell's edges in Å, and its angles": [11.975, 4.066, 6.854, 90.0, 124.883, 90.0]}, "face": "A bare cut whose top atoms have shifted to the lowest form that was found within its own cell. The learned potentials PET-MAD and PET-OMat searched each of this plane's 3 cuts for such forms, and DFT relaxed their lowest few. Such a form can have a whole layer shifted, or atoms exchanged. Another cut was the lowest before that search, but in deeper slabs this form lies 0.14 J/m² (about 9% of the plane's surface energy) under it in r²SCAN. The lower one is richer in Al, so their order is that for a stoichiometric bulk's chemical potentials at 300 °C, and can reverse in a bulk that is short of Al. There was no search for a wider reconstruction. It has Al outermost. Those cuts are all between whole layers. A face with only part of its top layer wasn't among them, and can be lower.", "method": "Plane-wave PAW DFT, in a periodic slab of 78 atoms, 8.4 Å thick, with its lowest layers held, about 15 Å of vacuum and a dipole correction, at the perfect crystal's lattice at 0 K, with no spin–orbit coupling or zero-point energy. The learned potential PET-MAD proposed the starting structures, and gives none of the values. Structures and vibrations are r²SCAN's, without spin, with 0.25 eV of Gaussian smearing and k-points about 0.24 Å⁻¹ apart. Energies are single points on an interpolated mesh that is twice as fine, extrapolated from 0.15 eV of smearing to none, each with a search for lower electronic and magnetic states at 0.32 Å⁻¹. PBEsol and RPBE take those structures, scaled to their own volumes of the crystal. The smooth cutoff's middle is 450 eV in r²SCAN and 360 eV in the others. The vibrations of form 2 and form 4 were run separately, in 11 minutes on an H100, and aren't among its listed runs.", "lab_check": "This method missed its lab check. The main method differed from 11 measured barriers of a metal's own adatom, on faces of Al, Cu, Ir, Rh and W, by 22% on average (9 too high), and gave no value for 1 more. Our limit for passing is 20%. Vacancies, formation energies and compounds' faces are unchecked.", "our_tests": "In r²SCAN, on pure metals, larger slabs moved 47 defects' easiest barriers on average by 5% of their mean size (0.29 eV at most, and 8 by over 10%), their formation energies by 10% (0.22 eV, and 22), and 39 activation energies by 4% (0.28 eV, and 7). Denser k-points moved barriers and activation energies by under 1% on average, and δD's prefactor by up to twofold. Compounds' faces weren't tested so. A search can miss a lower form or route. ", "about": "As this defect travels it carries 1 Al atom the other way. A migration barrier is the highest saddle of the lowest route found on which the defect advances without end, over the lowest form that has the same atoms, which needn't lie on that route. How much it carries depends on its number too, so the activation energy adds its formation energy, with atoms taken from or given to the bulk. That is an effective energy at 300 °C, with the chemical potentials that the bulk's single defects set at the exact composition. δD is its number per area in equilibrium, with its vibrations' entropy, times its diffusion coefficient and an atom's volume, on a terrace with no steps or thermal expansion. Neither δD nor the activation energy is given where it forms for under 0.15 eV in this slab, since a face with so cheap a defect wouldn't stay in this form. Rates are from classical harmonic transition-state theory, with the forms in equilibrium with each other, and are poor for barriers under about 0.15 eV. All methods use r²SCAN's vibrations of all the free atoms, in which any mode under 0.8 THz counts as that, but for a saddle's unstable one. Diffusion is that of a walk on the listed hops. A hop with no prefactor of its own takes that of r²SCAN's limiting one, and a form with no vibrations of its own takes the entropy of r²SCAN's lowest. The walk's count of parallel paths can be threefold off. The temperatures stand for a working chip, an accelerated test and the hottest step in making its wiring, at zero pressure. The current's force isn't calculated here. Lengths are in Å, volumes in Å³, charges in e and moments in μB. Bader charges are rough, and are left out where the program found their basins unstable.", "search": {"about": "The potential tried hops of near atoms of either element into an empty site, and of two in a chain where one alone fell back. The defect had to stay within about 5 Å across, with at most three further misplaced atoms or empty sites, and no deeper than 1.6 Å. That width left out its displaced neighbours. A second search, from another seed, went on from the first. It sought no saddle over 7 eV. r²SCAN screened the likely hops by single points, and refined the lowest routes by climbing-image elastic bands.", "on the potential": {"forms": 37, "elastic bands": 85}, "in r²SCAN": {"single points": 19, "relaxations": 6, "elastic bands": 2}}, "supercell": [[11.3421, 6.1904, 0.0], [-7.6274, 6.1904, 0.0], [0.0, 0.0, 23.0]], "top layers of the clean face, in r²SCAN": {"Al": {"mean Bader charge": 0.96}, "Cu": {"mean Bader charge": -1.62}}, "forms, with energies over each method's lowest": [{"form": 1, "energy, eV": {"r²SCAN": 0.0, "PBEsol": 0.0, "RPBE": 0.0}, "in r²SCAN": {"parts": [{"part": "Al vacancy", "site's depth under the top": 0.0, "neighbours": {"Cu": "1 at 2.43, 1 at 2.52, 1 at 2.58", "Al": "2 at 2.58, 1 at 3.06"}, "neighbours in the perfect cell": {"Cu": "1 at 2.48, 1 at 2.54, 1 at 2.56", "Al": "2 at 2.70, 1 at 2.82"}, "neighbours' mean Bader charges": {"Cu": -1.22, "Al": 1.08}}], "structure": {"elements, in order": "Al15Cu15Al26Cu21", "positions": [[2.5605, 5.5858, 6.5], [0.5877, 2.6338, 6.7666], [3.3333, 2.1975, 7.5919], [0.0563, 5.4359, 7.8584], [3.8165, 4.7056, 8.9276], [8.8837, 5.5858, 6.5], [-0.7166, 8.8242, 6.7666], [2.029, 8.3879, 7.5919], [6.3795, 5.4359, 7.8584], [2.5122, 10.896, 8.9276], [-3.7627, 5.5858, 6.5], [5.6066, 8.8242, 6.7666], [8.3522, 8.3879, 7.5919], [-6.2669, 5.4359, 7.8584], [-2.5067, 4.7056, 8.9276], [4.6936, 4.0899, 6.6084], [-2.0768, 6.9318, 7.75], [-0.7255, 3.1257, 8.8657], [1.307, 1.6104, 8.9276], [-4.2878, 6.2855, 8.9895], [3.3893, 10.2803, 6.6084], [4.2463, 6.9318, 7.75], [5.5977, 3.1257, 8.8657], [0.0027, 7.8008, 8.9276], [2.0353, 6.2855, 8.9895], [-1.6296, 4.0899, 6.6084], [-0.7726, 0.7414, 7.75], [4.2934, 9.3161, 8.8657], [6.3259, 7.8008, 8.9276], [8.3585, 6.2855, 8.9895], [1.2398, 3.9523, 10.0073], [-2.0065, 7.1862, 10.2356], [-5.6032, 6.7173, 11.1097], [5.1211, 3.8099, 11.2966], [2.5748, 3.0651, 12.7245], [2.7647, 5.523, 13.8047], [-1.209, 6.3137, 14.9266], [-3.4347, 7.9995, 14.7835], [-0.0482, 10.148, 10.0017], [4.2994, 7.193, 10.2393], [0.7427, 6.734, 11.1381], [3.8145, 10.0303, 11.2742], [1.3275, 9.3172, 12.7471], [-1.1444, 8.5274, 13.3974], [9.205, 5.6161, 13.838], [5.0867, 6.3014, 14.9064], [2.9094, 8.0144, 14.8081], [6.2741, 10.1412, 10.0003], [-0.6884, 0.979, 10.265], [7.0554, 6.7456, 11.1268], [-1.2179, 3.7887, 11.3158], [-3.7118, 3.0975, 12.6308], [5.1813, 8.5073, 13.3496], [-3.5495, 5.5022, 13.8123], [0.0965, 2.2407, 13.4967], [-2.3272, 1.9493, 14.7899], [3.3384, 2.5008, 10.1703], [2.918, 5.206, 11.2344], [-3.3049, 7.6298, 12.2382], [3.7053, 12.3367, 12.4985], [0.6913, 4.6359, 12.6312], [-5.4957, 6.9832, 13.6018], [-1.5625, 4.0364, 13.8662], [2.0431, 8.6931, 10.1651], [9.2568, 5.2225, 11.2541], [2.9823, 7.6085, 12.2541], [-1.322, 6.1354, 12.3901], [7.0473, 4.6617, 12.6148], [0.8209, 7.0263, 13.698], [4.7267, 4.0274, 13.8245], [-2.9676, 2.4949, 10.1292], [-3.4011, 5.2411, 11.22], [9.302, 7.615, 12.2215], [4.9925, 6.1265, 12.3687], [-5.6074, 4.6405, 12.5911], [7.1294, 6.9985, 13.681], [3.4493, 10.2016, 13.7724]]}}}, {"form": 2, "energy, eV": {"r²SCAN": 0.17, "PBEsol": 0.14, "RPBE": 0.19}, "in r²SCAN": {"parts": [{"part": "Al vacancy", "site's depth under the top": 0.1}], "other atoms far off any site, with that distance": [["Al", 0.66]], "its vibrations' entropy over form 1's, in k": 0.9, "its share of these defects at 300 °C": 0.07}}, {"form": 3, "energy, eV": {"r²SCAN": 0.18, "PBEsol": 0.18, "RPBE": 0.18}, "in r²SCAN": {"parts": [{"part": "Al vacancy", "site's depth under the top": 0.0}, {"part": "Al on Cu's site", "site's depth under the top": 1.2}, {"part": "Cu on Al's site", "site's depth under the top": 1.1}], "the parts' distances from each other, from an antisite's lattice site": [2.48, 4.21, 2.46]}}, {"form": 4, "energy, eV": {"r²SCAN": 0.18, "PBEsol": 0.18, "RPBE": 0.13}, "in r²SCAN": {"parts": [{"part": "Al vacancy", "site's depth under the top": 0.0}, {"part": "Al on Cu's site", "site's depth under the top": 1.1}, {"part": "Cu on Al's site", "site's depth under the top": 0.1}], "the parts' distances from each other, from an antisite's lattice site": [2.54, 4.55, 2.47], "its vibrations' entropy over form 1's, in k": 0.2, "its share of these defects at 300 °C": 0.03}}, {"form": 5, "energy, eV": {"r²SCAN": 0.56, "PBEsol": 0.53, "RPBE": 0.41}, "in r²SCAN": {"parts": [{"part": "Al vacancy", "site's depth under the top": 0.0}, {"part": "Al vacancy", "site's depth under the top": 0.0}, {"part": "Al adatom", "height over the top": 0.07, "straight beneath": "no atom", "neighbours": {"Al": "1 at 2.63, 1 at 2.67, 2 at 2.71", "Cu": "1 at 2.82, 1 at 2.84"}}], "the parts' distances from each other": [6.32, 3.6, 4.12]}}], "hops, with energies likewise": [{"hop": 1, "from form": 1, "to form": 1, "moves": ["Al goes 4.51 Å, from Al's site to Al's site", "Al goes 2.55 Å, from Al's site to Al's site"], "saddle, eV": {"r²SCAN": 0.88, "PBEsol": 0.86, "RPBE": 0.79}, "r²SCAN Vineyard prefactor from form 1, THz": 27.0, "note": "To within 0.15 Å, its saddle is also that of hop 2, and they share its rate in the diffusion."}, {"hop": 2, "from form": 1, "to form": 5, "moves": ["Al goes 2.59 Å, from Al's site to Al's site", "Al goes 2.46 Å, from Al's site to off the sites"], "saddle, eV": {"r²SCAN": 0.88, "PBEsol": 0.86, "RPBE": 0.79}, "note": "To within 0.15 Å, its saddle is also that of hop 1, and they share its rate in the diffusion."}], "directions": {"along [1-10]": {"note": "In r²SCAN the lowest routes run no nearer than 78° to this direction, and count by their component. To go straight that way takes a higher hop.", "the hops in one period of r²SCAN's route, each in some orientation and sense": [1], "limiting hop": {"r²SCAN": 1, "PBEsol": 1, "RPBE": 1}, "migration barrier, eV": {"r²SCAN": 0.88, "PBEsol": 0.86, "RPBE": 0.79, "spread": "0.09 eV, or 11% of their mean size"}, "activation energy, with its formation, eV": {"r²SCAN": 1.1, "PBEsol": 1.08, "spread": "0.02 eV, or 1% of their mean size"}, "rates": {"r²SCAN unstable mode, i THz": 2.5, "r²SCAN Vineyard prefactor from form 1, in the fixed cell, THz": 27.0, "log10 of the passages over one such saddle each way, per second, over the number of defects in the lowest form": {"100 °C": {"r²SCAN": 1.5, "PBEsol": 1.8, "RPBE": 2.7, "spread": 1.2}, "300 °C": {"r²SCAN": 5.6, "PBEsol": 5.9, "RPBE": 6.5, "spread": 0.9}, "400 °C": {"r²SCAN": 6.8, "PBEsol": 7.0, "RPBE": 7.5, "spread": 0.7}}}, "log10 of the defect's own diffusion coefficient at 300 °C, in cm²/s": {"r²SCAN": -10.2, "PBEsol": -10.0, "RPBE": -9.4}, "log10 of δD, in cm³/s": {"100 °C": {"r²SCAN": -25.7, "PBEsol": -25.5, "spread": 0.2}, "300 °C": {"r²SCAN": -20.6, "PBEsol": -20.4, "spread": 0.2}, "400 °C": {"r²SCAN": -19.1, "PBEsol": -19.0, "spread": 0.1}}, "limiting saddle, in r²SCAN": {"moving atoms": [{"element": "Al", "off the straight line": 1.34, "neighbours": {"Cu": "1 at 2.45, 1 at 2.60, 1 at 2.65", "Al": "2 at 2.61, 2 at 2.97"}, "Bader charge": 0.75}, {"element": "Al", "off the straight line": 0.37, "neighbours": {"Cu": "1 at 2.41, 1 at 2.49, 1 at 2.87, 1 at 2.99", "Al": "2 at 2.59, 1 at 2.62"}, "Bader charge": 0.34}], "structure": {"elements, in order": "Al15Cu15Al26Cu21", "positions": [[2.5605, 5.5858, 6.5], [0.5877, 2.6338, 6.7666], [3.3333, 2.1975, 7.5919], [0.0563, 5.4359, 7.8584], [3.8165, 4.7056, 8.9276], [8.8837, 5.5858, 6.5], [-0.7166, 8.8242, 6.7666], [2.029, 8.3879, 7.5919], [6.3795, 5.4359, 7.8584], [2.5122, 10.896, 8.9276], [-3.7627, 5.5858, 6.5], [5.6066, 8.8242, 6.7666], [8.3522, 8.3879, 7.5919], [-6.2669, 5.4359, 7.8584], [-2.5067, 4.7056, 8.9276], [4.6936, 4.0899, 6.6084], [-2.0768, 6.9318, 7.75], [-0.7255, 3.1257, 8.8657], [1.307, 1.6104, 8.9276], [-4.2878, 6.2855, 8.9895], [3.3893, 10.2803, 6.6084], [4.2463, 6.9318, 7.75], [5.5977, 3.1257, 8.8657], [0.0027, 7.8008, 8.9276], [2.0353, 6.2855, 8.9895], [-1.6296, 4.0899, 6.6084], [-0.7726, 0.7414, 7.75], [4.2934, 9.3161, 8.8657], [6.3259, 7.8008, 8.9276], [8.3585, 6.2855, 8.9895], [1.2419, 3.9639, 10.0093], [-2.0083, 7.2025, 10.2394], [-5.6348, 6.7343, 11.1066], [5.1185, 3.8031, 11.2833], [2.5728, 3.1, 12.7502], [2.6872, 5.5786, 13.8364], [-1.3048, 6.3887, 14.9561], [-3.4722, 8.0346, 14.7651], [-0.0365, 10.1408, 9.9933], [4.2791, 7.2036, 10.2613], [0.7391, 6.7596, 11.1397], [3.8308, 9.9909, 11.3019], [1.316, 9.3211, 12.6936], [-1.2043, 8.5604, 13.3511], [9.202, 5.6281, 13.8454], [4.735, 7.0094, 14.5523], [2.4308, 8.133, 14.9167], [6.2767, 10.1616, 9.9663], [-0.6963, 0.9797, 10.2757], [7.0519, 6.7069, 11.0914], [-1.2245, 3.785, 11.3096], [-3.7675, 3.0753, 12.3698], [5.9948, 9.301, 14.4445], [-3.5817, 5.4308, 13.8499], [0.0519, 2.2317, 13.5172], [-2.5537, 2.1461, 14.7633], [3.3322, 2.4996, 10.1656], [2.92, 5.2284, 11.2628], [-3.3586, 7.6074, 12.2314], [3.6881, 12.3119, 12.5233], [0.6926, 4.6404, 12.5843], [-5.5084, 7.02, 13.6042], [-1.4883, 4.1041, 13.8599], [2.0595, 8.6842, 10.1764], [9.2581, 5.2364, 11.2498], [3.015, 7.6417, 12.3412], [-1.3485, 6.1432, 12.393], [7.0583, 4.6745, 12.6101], [0.6882, 7.0079, 13.6676], [4.6934, 4.1135, 13.8171], [-2.946, 2.4671, 10.087], [-3.4092, 5.2778, 11.22], [9.2946, 7.6143, 12.2537], [5.0111, 6.0968, 12.3378], [-5.6205, 4.6798, 12.5805], [7.0445, 7.0634, 13.6304], [3.5364, 10.0372, 13.7737]]}}}, "across [1-10]": {"note": "In r²SCAN the lowest routes run no nearer than 12° to this direction, and count by their component. To go straight that way takes a higher hop.", "the hops in one period of r²SCAN's route, each in some orientation and sense": [1], "limiting hop": {"r²SCAN": 1, "PBEsol": 1, "RPBE": 1}, "energies and rates": "the same as along [1-10]", "log10 of the defect's own diffusion coefficient at 300 °C, in cm²/s": {"r²SCAN": -8.8, "PBEsol": -8.6, "RPBE": -8.0}, "log10 of δD, in cm³/s": {"100 °C": {"r²SCAN": -24.4, "PBEsol": -24.2, "spread": 0.2}, "300 °C": {"r²SCAN": -19.2, "PBEsol": -19.1, "spread": 0.1}, "400 °C": {"r²SCAN": -17.8, "PBEsol": -17.7, "spread": 0.1}}}}, "for reference, copper's vacancy on (111), calculated alike": {"migration barrier, eV": {"r²SCAN": 0.74, "PBEsol": 0.75, "RPBE": 0.63}, "activation energy, with its formation, eV": {"r²SCAN": 1.61, "PBEsol": 1.68, "RPBE": 1.35}}, "doubts": ["Some of these results are doubtful; see the notes after them."], "notes_on_the_results": {"doubts": ["In r²SCAN the Al adatom on (11-1) forms for under 0.15 eV, so in equilibrium this face wouldn't stay in this form.", "In r²SCAN the Cu vacancy on (11-1) forms for under 0.15 eV, so in equilibrium this face wouldn't stay in this form."]}, "run_times": ["r²SCAN relaxation of the crystal, and its stresses in each functional, in the DFT code (10 atoms): 344 s on 16 vCPUs (AMD EPYC).", "r²SCAN relaxation of the clean face in the DFT code (26 atoms): 19 s on 16 vCPUs (AMD EPYC).", "r²SCAN relaxation, 6 runs (77 to 78 atoms): 37 to 88 s each on 16 vCPUs (AMD EPYC, Intel Xeon).", "r²SCAN single point, with a search for lower electronic states, in the DFT code, 8 runs (77 to 78 atoms): 19 to 32 s each on one H100.", "PBEsol single point, with a search for lower electronic states, in the DFT code (78 atoms): 219 s on 16 vCPUs (Intel Xeon).", "RPBE single point, with a search for lower electronic states, in the DFT code (78 atoms): 148 s on 16 vCPUs (Intel Xeon).", "r²SCAN vibrations in the DFT code (78 atoms): 3,125 s on 16 vCPUs (AMD EPYC).", "search for forms and paths on a learned potential, 2 runs (77 atoms): 573 to 631 s each on 16 vCPUs (AMD EPYC, Intel Xeon).", "r²SCAN single points on proposed structures in the DFT code, 5 runs (77 atoms): 8 to 19 s each on one H100.", "r²SCAN climbing-image elastic band in the DFT code (77 atoms): 1,005 s on 16 vCPUs (Intel Xeon).", "r²SCAN relaxation (77 atoms): 14 s on one H100.", "r²SCAN climbing-image elastic band in the DFT code (77 atoms): 34 s on one H100.", "PBEsol single point, with a search for lower electronic states, in the DFT code, 7 runs (77 atoms): 13 to 22 s each on one H100.", "RPBE single point, with a search for lower electronic states, in the DFT code, 7 runs (77 atoms): 13 to 29 s each on one H100.", "r²SCAN vibrations, for some of the atoms, in the DFT code, 6 runs (77 atoms): 93 to 133 s each on one H100."]}